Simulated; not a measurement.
{"formula": "TlPuGeS3", "space_group": "P2_1/m", "property": "magnetic ground state among collinear orders", "method": {"name": "r²SCAN+rVV10", "program": "dft", "known_error": "On compounds of Ce, Yb and the actinides in our tests, it told rightly whether a magnet has a net moment or is an antiferromagnet in 29 of 41, and gave moments to 30 of 43 that have no magnetic order."}, "notes": ["The moments are spins alone, and a site's is that within a sphere whose radius is about 0.4 of its atom's shortest bond.", "A label such as S2 counts that element's sites, in the structure's order.", "The values with spin–orbit coupling rest on a further run, with no atom moved and the spins started along c. All the others leave it out. A small change in an actinide's spin doesn't show that the coupling matters little.", "A partly filled 5f shell has several states in r²SCAN, and a calculation can end in one that is up to 0.1 eV per atom above the lowest, with another gap and another ranking of the magnetic orders.", "The moments on plutonium are the spins alone, without the orbital moment, which opposes the spin and is usually as large or larger. The real moments on plutonium, and their order, may be quite different, or they may vanish. With five 5f electrons plutonium's real moment is about 1 μB at most, and with six it is zero, so a larger spin here doesn't mean a larger real moment.", "r²SCAN puts the filled 5f levels of plutonium too high and the empty ones too low, so the real gap may be much wider than r²SCAN's.", "The ground state's band edges weren't searched for again with spin–orbit coupling, so its gap with that may be too wide. The ground state's two gaps alone don't show whether spin–orbit coupling has inverted the bands.", "With spin–orbit coupling a gap in r²SCAN+rVV10 is usually too narrow, unless the bands are inverted, so it needn't be nearer the real one than the gap without."], "caution": "Some of these results are doubtful; see the notes after them.", "structure": {"cell": {"a": 9.002, "b": 3.886, "c": 9.129, "beta": 100.89}, "sites": [["Tl", "2e", 0.1786, 0.25, 0.1681], ["Pu", "2e", 0.1784, 0.25, 0.6319], ["Ge", "2e", 0.5353, 0.25, 0.1239], ["S", "2e", 0.4892, 0.25, 0.7114], ["S", "2e", 0.7986, 0.25, 0.1435], ["S", "2e", 0.864, 0.25, 0.5868]], "relaxed_in": "r²SCAN+rVV10", "starting_structure": "a calculated one from the Alexandria database"}, "values": {"magnetic_order": "antiferromagnetic", "kind_of_order_is_decided_in_this_method": true, "net_moment_μB_per_formula_unit": 0.0, "site_moments_μB": {"Pu": [4.69, -4.69], "S2": [0.03, -0.03, 0.0], "S3": [0.06, -0.06, 0.03, -0.03]}, "with_spin_orbit": {"sizes_of_spin_moments_μB": {"Pu": 4.49}}, "without_it_on_the_same_k_points": {"sizes_of_spin_moments_μB": {"Pu": 4.68}}}, "ground_state": {"method": "r²SCAN+rVV10", "program": "dft", "energy_above_hull_meV_per_atom": 88}, "notes_on_the_results": {"notes": ["By their coarse meshes of k-points, the list's energies can be several meV off.", "The crystal's strongest bonds, judged by their lengths, formed layers before its relaxation, and now form a three-dimensional network.", "Spins are opposed in half of the Pu–Pu pairs at 3.89 Å and in 1/4 at 4.12 Å. The spins form (110) layers 3.6 Å apart, two up and two down.", "This is the lowest state found from 11 collinear starts. The list's distances and energies, per Pu, are from rougher runs with fewer k-points, on the structure relaxed from parallel spins. With the two compared states relaxed and with the full k-points, this state lies 9.4 meV per Pu below parallel spins. The list leaves out further states, from +8.7 up.", "In its magnetic order, a distortion strains the crystal by up to 0.2% and shifts atoms by up to 0.02 Å, which is averaged out in the structure that is given."]}}